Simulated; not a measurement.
{"subject": "A step of wet etching: the Ge–H bond of GeH₂(SiH₃)–H, attacked in water by OH⁻ with N(CH₃)₄⁺, with 3 further water molecules", "context": "The cluster is a free molecule that stands for one site of SiGe, with no lattice to hold it. The etchant is met in concentrated TMAH. Clusters and etchants are crossed systematically, so this needn't be a workable etch, and one step's rate isn't a film's etch rate.", "cluster_smiles": "[SiH3][GeH2:1][H:2]", "etchant_smiles": "[OH-:3].C[N+](C)(C)C", "numbered_atoms": "1 is the centre, 2 leaves it, and 3 or an atom like it attacks. Protons on N, O, S and halogens are free to move, so the names are of the starting forms.", "total_charge": 0, "method": {"search": "A learned potential (OrbMol-v2), with a correction for the solvent that we fitted to DFT, searched at random for the complexes, intermediates and saddles, with protons passing directly or by way of the other molecules. It kept only paths on which the named etchant breaks the named bond, though a water may bind the centre too, and which leave the cluster's other bonds whole. So an attack by another of the molecules, on another bond or on a capping group may be faster. Most of that search ran on a quicker network that we taught to copy the potential, which then refined the lowest. All structures are closed shells, so no path by way of radicals, or of the solid's own electrons and holes, was searched.", "structures_and_vibrations": "B3LYP-D4 in PySCF, in a C-PCM continuum of water with SMD's radii (but at least 2 Å for metals), then converged the lowest candidates, followed each saddle downhill to both its ends by relaxations in short steps, and gave the vibrations, by differences of its forces. Its basis is def2-SVP on H to F, and def2-TZVP on heavier atoms without the main groups' f functions, with diffuse functions on N, chalcogens and halogens. Every structure, vibration and energy here is from DFT or beyond. ", "energies": "Final energies are single points by PySCF, in the def2-TZVPD basis with density fitting, in SMD's continuum of water at 25 °C, with SMD18's radii for Br and I and at least 2 Å for each metal. Elements past Kr have def2's scalar-relativistic core potentials, and there is no other relativity, no spin–orbit coupling and no counterpoise correction. The second continuum is C-PCM, with 1.2 times the van der Waals radii (1.32 Å for H, and at least 2.4 Å for metals) and no surface tensions. The values in a vacuum are on the same structures. There most ions with two or more negative charges don't bind their last electrons, which only the basis holds in. CCSD(T) is a composite estimate of its basis limit in a vacuum, with ωB97M-V's solvation energy added: Hartree–Fock in quadruple zeta, MP2's correlation extrapolated from triple and quadruple zeta (both by PySCF), and Psi4's DLPNO-CCSD(T) less its local MP2 in triple zeta, with its normal cut-offs, but for a tight one on pairs and looser ones on triples. The bases are jun-cc-pV(n+d)Z for H, B to F and Al to Cl, cc-pwCVnZ for the d block, and aug-cc-pwCVnZ less its highest diffuse shell for the heavier p block, with core potentials from Cu on. The d block's outer cores and the heavier p block's d shells are correlated, and other cores are frozen. On 14 small reactions of ours, the local approximation was 0.014 eV (0.6% of their mean size) from canonical CCSD(T) on average, and at most 0.04 eV (3%), and bound every complex a little too weakly.", "charges_and_bond_orders": "Charges, Wiberg's bond orders (both in intrinsic atomic orbitals) and frontier levels are ωB97M-V's in SMD. Atoms are numbered by their lines in that point's own structure, and angles are in degrees.", "free_energies": "A free energy adds to each method's energy the zero-point and thermal terms of a rigid rotor and harmonic oscillator, with Grimme's free-rotor entropy for soft modes, at 1 mol/L. Each state is the lowest arrangement that was found for it, with no symmetry number or entropy of conformers, so values are for one bond. Changes of conformer and of hydrogen bonds, the moves of protons away from an intermediate's centre or within the reactants' and products' complexes, and a metal's uptake of water are all taken to be fast.", "barriers_and_rates": "The barrier is the largest rise in free energy along the path, from the separate reactants, their complex, or any intermediate that is reached before that rise's top. B3LYP-D4, with estimated thermal terms, judges which minima off the path are so reached. But where such a minimum seemed deep enough to raise the barrier, and its way in lay within about 30 kJ/mol of that top, ωB97M-V at 25 °C settles it for all methods. Every method's barrier is along the path that is lowest by ωB97M-V, which needn't be its own lowest. Rates are Eyring's, with no tunnelling or recrossing. The continuum is that of pure water at 25 °C at every temperature, which is a rough stand-in for a hot or concentrated bath, and its own entropy is counted in the energy. Bringing molecules together costs a gas's entropy here, so a barrier from the separate reactants probably grows too fast with temperature, by roughly 15 kJ/mol in 100 K, and these rates give no reliable activation energy."}, "known_errors": "These calculations missed their check against measurements, in every method. On 31 measured rates of molecules in water, ωB97M-V's barriers are 13 kJ/mol (17%) off on average, which is over a hundredfold in rate. It orders 49 of 53 clearly different pairs of molecules' rates rightly, but its differences are about as far off as the measured ones are large. Against 19 etch rates of Si, Ge and their compounds, each taken as one site's barrier, it's 27 kJ/mol (30%) off, and orders only 16 of 21 clear pairs rightly, so it doesn't predict selectivities. Its 22 activation energies are 30 kJ/mol (51%) too low on average. No molecule tested an oxidation, fluoride's attack on Si, or any bond of Si or Ge but Si–O, and nothing tested HfO₂, ZrO₂, a low-k film or any III–V compound but AlN. For bonds of Ge, ωB97M-V rightly makes SiGe slower than Si in TMAH, but with a barrier 40 kJ/mol (46%) too high. That of Ge in H₂O₂ is 57 (83%) too high, which wrongly makes it slower than Si there, though it really etches far faster. Water's own path also runs in such a bath, so a barrier above water's doesn't mean that this etchant slows the step. In our own tests, three new searches in place of the one, with an earlier and less thorough way of following them up, moved 102 barriers by 4 kJ/mol (6%) on average, 13 of them by over 10, and by at most 26. Converging and vibrating the structures again in a triple-zeta basis on every atom moved 21 smaller cases' barriers by 1.2 kJ/mol (1.4%) on average, and by at most 4. The forces leave out the grid's response. Adding it, on a finer grid, moved 34 structures' free energies by 0.3 kJ/mol on average (0.4% of a typical barrier), and by at most 3.", "separate_reactants": {"about": "The zero of every level is the cluster alone at 1 mol/L, and the etchant together with its waters at 1 mol/L, each in the continuum. That leaves out the coming together of C₄H₁₂N⁺ and OH⁻ from a dilute bath, whose free energy is +6 kJ/mol by ωB97M-V at 1 mol/L, from three waters round each.", "cluster": {"centre": "Ge2", "centre's_charge": 0.23, "centre's_neighbours": [{"atoms": "Ge2–H6", "group": "H, which leaves", "length_ang": 1.542, "bond_order": 0.97, "charge": -0.09}, {"atoms": "Ge2–Si1", "group": "SiH₃", "length_ang": 2.39, "bond_order": 1.01, "charge": 0.43, "angle_from_the_leaving_atom": 111}, {"atoms": "Ge2–H7", "group": "H", "length_ang": 1.542, "bond_order": 0.97, "charge": -0.09, "angle_from_the_leaving_atom": 108}, {"atoms": "Ge2–H8", "group": "H", "length_ang": 1.542, "bond_order": 0.97, "charge": -0.09, "angle_from_the_leaving_atom": 108}], "highest_filled_eV": -10.049, "lowest_empty_eV": 1.314}, "etchant_with_its_waters": {"molecules": "C₄H₁₂N⁺ + OH⁻ + 3 H₂O", "highest_filled_eV": -9.823}}, "mechanism": "direct: no adduct of the new group was found to lie on the path", "lowest_path_found": [{"point": "the reactants' complex", "molecules": "C₄H₁₂N⁺ + GeSiH₆ + OH⁻ + 3 H₂O", "free_energy_at_25_C_kJ_per_mol": {"ωB97M-V": 23.7, "PBE0-D3(BJ)": 22.3, "r²SCAN-D4": 25.6, "LC-ωPBE-D3(BJ)": 22.2, "ωB97M-V in C-PCM": 35.1}, "energy_without_thermal_terms_by_ωB97M-V_kJ_per_mol": -23.3, "centre": "Ge2", "centre's_charge": 0.22, "centre's_neighbours": [{"atoms": "Ge2–H3", "group": "H, which leaves", "length_ang": 1.543, "bond_order": 0.97, "charge": -0.08}, {"atoms": "Ge2–Si1", "group": "SiH₃", "length_ang": 2.389, "bond_order": 1.01, "charge": 0.42, "angle_from_the_leaving_atom": 110}, {"atoms": "Ge2–H16", "group": "H", "length_ang": 1.543, "bond_order": 0.97, "charge": -0.09, "angle_from_the_leaving_atom": 108}, {"atoms": "Ge2–H17", "group": "H", "length_ang": 1.542, "bond_order": 0.97, "charge": -0.09, "angle_from_the_leaving_atom": 108}], "imaginary_modes_counted_as_real_per_cm": ["65i"]}, {"point": "held point 1", "what": "No lower saddle was found for this part, in which Ge2–O4 forms and Ge2–H3 breaks. In its place this is the structure relaxed with Ge2–H3 held apart, from which DFT falls to the bonded side when it's let go.", "force_left_on_that_bond_eV_per_ang": 0.05, "free_energy_at_25_C_kJ_per_mol": {"ωB97M-V": 115.4, "PBE0-D3(BJ)": 118.7, "r²SCAN-D4": 121.9, "LC-ωPBE-D3(BJ)": 119.3, "ωB97M-V in C-PCM": 126.3}, "energy_without_thermal_terms_by_ωB97M-V_kJ_per_mol": 74.2, "centre": "Ge2", "centre's_charge": 0.64, "centre's_neighbours": [{"atoms": "Ge2–H3", "group": "H, which leaves", "length_ang": 3.508, "bond_order": 0, "charge": -0.63}, {"atoms": "Ge2–Si1", "group": "SiH₃", "length_ang": 2.394, "bond_order": 0.98, "charge": 0.42, "angle_from_the_leaving_atom": 71}, {"atoms": "Ge2–O4", "group": "OH", "length_ang": 1.85, "bond_order": 0.71, "charge": -0.85, "hydrogen_bonds_accepted": 1, "angle_from_the_leaving_atom": 165}, {"atoms": "Ge2–H16", "group": "H", "length_ang": 1.544, "bond_order": 0.94, "charge": -0.09, "angle_from_the_leaving_atom": 88}, {"atoms": "Ge2–H17", "group": "H", "length_ang": 1.538, "bond_order": 0.93, "charge": -0.1, "angle_from_the_leaving_atom": 67}]}, {"point": "intermediate 1", "what": "an intermediate with the bond broken and a new group on the centre", "molecules": "C₄H₁₂N⁺ + GeSiH₆O + H⁻ + 3 H₂O", "free_energy_at_25_C_kJ_per_mol": {"ωB97M-V": 108.1, "PBE0-D3(BJ)": 105.5, "r²SCAN-D4": 103.9, "LC-ωPBE-D3(BJ)": 114.3, "ωB97M-V in C-PCM": 99.6}, "energy_without_thermal_terms_by_ωB97M-V_kJ_per_mol": 58.4, "centre": "Ge2", "centre's_charge": 0.64, "centre's_neighbours": [{"atoms": "Ge2–H3", "group": "H, which leaves", "length_ang": 3.504, "bond_order": 0, "charge": -0.6}, {"atoms": "Ge2–Si1", "group": "SiH₃", "length_ang": 2.395, "bond_order": 0.98, "charge": 0.41, "angle_from_the_leaving_atom": 127}, {"atoms": "Ge2–O4", "group": "OH", "length_ang": 1.823, "bond_order": 0.75, "charge": -0.88, "hydrogen_bonds_accepted": 1, "angle_from_the_leaving_atom": 39}, {"atoms": "Ge2–H16", "group": "H", "length_ang": 1.546, "bond_order": 0.93, "charge": -0.11, "angle_from_the_leaving_atom": 117}, {"atoms": "Ge2–H17", "group": "H", "length_ang": 1.542, "bond_order": 0.94, "charge": -0.1, "angle_from_the_leaving_atom": 68}]}, {"point": "saddle 1", "what": "Between the two ends of its descents, H35 moves from O4 to H3.", "unstable_mode_per_cm": "934i", "that_mode_mostly_changes": ["H3–H35", "O4–H35"], "free_energy_at_25_C_kJ_per_mol": {"ωB97M-V": 102.4, "PBE0-D3(BJ)": 99.4, "r²SCAN-D4": 93.1, "LC-ωPBE-D3(BJ)": 107.6, "ωB97M-V in C-PCM": 95.6}, "energy_without_thermal_terms_by_ωB97M-V_kJ_per_mol": 65.1, "note": "By ωB97M-V, with the thermal terms, it lies under a neighbouring minimum, and so is no barrier from that side.", "centre": "Ge2", "centre's_charge": 0.63, "centre's_neighbours": [{"atoms": "Ge2–H3", "group": "H, which leaves", "length_ang": 3.443, "bond_order": 0, "charge": -0.52}, {"atoms": "Ge2–Si1", "group": "SiH₃", "length_ang": 2.398, "bond_order": 0.97, "charge": 0.4, "angle_from_the_leaving_atom": 76}, {"atoms": "Ge2–O4", "group": "OH", "length_ang": 1.813, "bond_order": 0.78, "charge": -0.86, "hydrogen_bonds_accepted": 2, "angle_from_the_leaving_atom": 37}, {"atoms": "Ge2–H16", "group": "H", "length_ang": 1.545, "bond_order": 0.93, "charge": -0.11, "angle_from_the_leaving_atom": 108}, {"atoms": "Ge2–H17", "group": "H", "length_ang": 1.545, "bond_order": 0.94, "charge": -0.1, "angle_from_the_leaving_atom": 134}], "other_changing_bonds": [{"atoms": "H3–H35", "length_ang": 1.131, "bond_order": 0.4}, {"atoms": "O4–H35", "length_ang": 1.138, "bond_order": 0.5}]}, {"point": "the products' complex", "molecules": "C₄H₁₂N⁺ + GeSiH₅O⁻ + H₂ + 3 H₂O", "free_energy_at_25_C_kJ_per_mol": {"ωB97M-V": 15.4, "PBE0-D3(BJ)": 18.6, "r²SCAN-D4": 11.2, "LC-ωPBE-D3(BJ)": 17.2, "ωB97M-V in C-PCM": 13.4}, "energy_without_thermal_terms_by_ωB97M-V_kJ_per_mol": -9.5, "centre": "Ge2", "centre's_charge": 0.64, "centre's_neighbours": [{"atoms": "Ge2–H3", "group": "H₂, which leaves", "length_ang": 5.221, "bond_order": 0, "charge": -0.0}, {"atoms": "Ge2–Si1", "group": "SiH₃", "length_ang": 2.404, "bond_order": 0.96, "charge": 0.37}, {"atoms": "Ge2–O4", "group": "O", "length_ang": 1.778, "bond_order": 0.88, "charge": -0.97, "hydrogen_bonds_accepted": 3}, {"atoms": "Ge2–H16", "group": "H", "length_ang": 1.556, "bond_order": 0.92, "charge": -0.13}, {"atoms": "Ge2–H17", "group": "H", "length_ang": 1.554, "bond_order": 0.91, "charge": -0.13}], "imaginary_modes_counted_as_real_per_cm": ["72i"]}], "barrier": {"at_25_C_kJ_per_mol": {"ωB97M-V": 115.4, "PBE0-D3(BJ)": 118.7, "r²SCAN-D4": 121.9, "LC-ωPBE-D3(BJ)": 119.3, "ωB97M-V in C-PCM": 126.3}, "range_over_the_methods_kJ_per_mol": 10.9, "that_range_as_percent_of_ωB97M-V's_barrier": 9, "by_ωB97M-V_it_runs": "from the separate reactants to held point 1", "its_parts_by_ωB97M-V_kJ_per_mol": {"energy_in_a_vacuum": 135.0, "the_continuum": -60.8, "zero_point_energy": -3.7, "thermal_enthalpy": 3.6, "minus_T_times_entropy": 41.3}, "the_same_rise_by_the_structures'_B3LYP-D4_kJ_per_mol": 137.1}, "rates": [{"celsius": 25, "barrier_by_ωB97M-V_kJ_per_mol": 115.4, "log10_of_the_rate_per_second_with_1_mol_per_L_of_etchant_with_its_parts_together": {"ωB97M-V": -7.4, "PBE0-D3(BJ)": -8.0, "r²SCAN-D4": -8.6, "LC-ωPBE-D3(BJ)": -8.1, "ωB97M-V in C-PCM": -9.3}}, {"celsius": 80, "barrier_by_ωB97M-V_kJ_per_mol": 123.8, "log10_of_the_rate_per_second_with_1_mol_per_L_of_etchant_with_its_parts_together": {"ωB97M-V": -5.4, "PBE0-D3(BJ)": -5.9, "r²SCAN-D4": -6.4, "LC-ωPBE-D3(BJ)": -6.0, "ωB97M-V in C-PCM": -7.1}}], "another_path": {"mechanism": "associative: the centre takes a new group, and the bond breaks afterwards", "points": ["the reactants' complex", {"point": "saddle 2", "what": "Between the two ends of its descents, Ge2–O4 forms.", "unstable_mode_per_cm": "59i", "that_mode_mostly_changes": ["Ge2–O4"], "free_energy_at_25_C_kJ_per_mol": {"ωB97M-V": 97.0, "PBE0-D3(BJ)": 101.3, "r²SCAN-D4": 105.4, "LC-ωPBE-D3(BJ)": 103.5, "ωB97M-V in C-PCM": 116.6}, "energy_without_thermal_terms_by_ωB97M-V_kJ_per_mol": 49.9, "note": "By ωB97M-V, with the thermal terms, it lies under a neighbouring minimum, and so is no barrier from that side.", "centre": "Ge2", "centre's_charge": 0.33, "centre's_neighbours": [{"atoms": "Ge2–H3", "group": "H, which leaves", "length_ang": 1.636, "bond_order": 0.76, "charge": -0.23}, {"atoms": "Ge2–Si1", "group": "SiH₃", "length_ang": 2.379, "bond_order": 0.99, "charge": 0.42, "angle_from_the_leaving_atom": 102}, {"atoms": "Ge2–O4", "group": "OH", "length_ang": 2.363, "bond_order": 0.21, "charge": -1.13, "hydrogen_bonds_accepted": 0, "angle_from_the_leaving_atom": 177}, {"atoms": "Ge2–H16", "group": "H", "length_ang": 1.543, "bond_order": 0.95, "charge": -0.1, "angle_from_the_leaving_atom": 97}, {"atoms": "Ge2–H17", "group": "H", "length_ang": 1.54, "bond_order": 0.94, "charge": -0.11, "angle_from_the_leaving_atom": 97}], "other_imaginary_modes_counted_as_real_per_cm": ["11i"]}, {"point": "intermediate 2", "what": "an adduct", "molecules": "C₄H₁₂N⁺ + GeSiH₇O⁻ + 3 H₂O", "free_energy_at_25_C_kJ_per_mol": {"ωB97M-V": 98.0, "PBE0-D3(BJ)": 99.8, "r²SCAN-D4": 102.6, "LC-ωPBE-D3(BJ)": 105.5, "ωB97M-V in C-PCM": 110.7}, "energy_without_thermal_terms_by_ωB97M-V_kJ_per_mol": 45.6, "centre": "Ge2", "centre's_charge": 0.37, "centre's_neighbours": [{"atoms": "Ge2–H3", "group": "H, which leaves", "length_ang": 1.684, "bond_order": 0.71, "charge": -0.27}, {"atoms": "Ge2–Si1", "group": "SiH₃", "length_ang": 2.392, "bond_order": 0.98, "charge": 0.39, "angle_from_the_leaving_atom": 91}, {"atoms": "Ge2–O4", "group": "OH", "length_ang": 2.172, "bond_order": 0.3, "charge": -1.09, "hydrogen_bonds_accepted": 0, "angle_from_the_leaving_atom": 176}, {"atoms": "Ge2–H16", "group": "H", "length_ang": 1.545, "bond_order": 0.93, "charge": -0.12, "angle_from_the_leaving_atom": 94}, {"atoms": "Ge2–H17", "group": "H", "length_ang": 1.549, "bond_order": 0.93, "charge": -0.11, "angle_from_the_leaving_atom": 93}]}, {"point": "saddle 3", "what": "Between the two ends of its descents, Ge2–H3 breaks and H36 moves from O12 to H3.", "unstable_mode_per_cm": "1200i", "that_mode_mostly_changes": ["O12–H36", "H3–H36"], "free_energy_at_25_C_kJ_per_mol": {"ωB97M-V": 120.8, "PBE0-D3(BJ)": 113.9, "r²SCAN-D4": 110.2, "LC-ωPBE-D3(BJ)": 123.3, "ωB97M-V in C-PCM": 124.5}, "energy_without_thermal_terms_by_ωB97M-V_kJ_per_mol": 76.7, "centre": "Ge2", "centre's_charge": 0.56, "centre's_neighbours": [{"atoms": "Ge2–H3", "group": "H₂, which leaves", "length_ang": 2.177, "bond_order": 0.22, "charge": -0.34}, {"atoms": "Ge2–Si1", "group": "SiH₃", "length_ang": 2.382, "bond_order": 0.97, "charge": 0.4, "angle_from_the_leaving_atom": 75}, {"atoms": "Ge2–O4", "group": "OH", "length_ang": 1.905, "bond_order": 0.58, "charge": -0.95, "hydrogen_bonds_accepted": 0, "angle_from_the_leaving_atom": 178}, {"atoms": "Ge2–H16", "group": "H", "length_ang": 1.534, "bond_order": 0.94, "charge": -0.1, "angle_from_the_leaving_atom": 82}, {"atoms": "Ge2–H17", "group": "H", "length_ang": 1.543, "bond_order": 0.93, "charge": -0.1, "angle_from_the_leaving_atom": 81}], "other_changing_bonds": [{"atoms": "H3–H36", "length_ang": 1.026, "bond_order": 0.46}, {"atoms": "O12–H36", "length_ang": 1.229, "bond_order": 0.42}]}, "the products' complex"], "barrier_at_25_C_kJ_per_mol": {"ωB97M-V": 120.8, "PBE0-D3(BJ)": 113.9, "r²SCAN-D4": 110.2, "LC-ωPBE-D3(BJ)": 123.3, "ωB97M-V in C-PCM": 124.5}}, "net_reaction": {"about": "That bond's reaction with the neutral reagent, between separate molecules in the continuum with no explicit water, each at 1 mol/L but for water, which is pure. Against eight measured equilibria, ωB97M-V's net reactions are 28 kJ/mol (109%) too favourable for the four in which HF replaces a borate's OH, and 6 (47%) off on average for the rest.", "smiles": "O + [SiH3][GeH3] >> [H][H] + [OH][GeH2][SiH3]", "free_energy_at_25_C_kJ_per_mol": {"ωB97M-V": 6.1, "PBE0-D3(BJ)": 12.2, "r²SCAN-D4": 2.9, "LC-ωPBE-D3(BJ)": 10.1, "CCSD(T)": 9.8, "ωB97M-V in C-PCM": 3.0}, "energy_without_thermal_terms_by_ωB97M-V_kJ_per_mol": 19.5}, "other_saddles_or_held_points": {"about": "These are the structures' own B3LYP-D4 energies, with no thermal terms, above the reactants' complex. None is on the paths above.", "list": [{"between": ["the reactants' complex", "the products' complex"], "is_a_saddle": true, "energy_kJ_per_mol": 107.6, "changing_bonds_ang": ["Ge–H 2.39", "H–H 0.99", "O–H 1.28"]}]}, "starts_in_the_search": 8265, "doubts": ["Some of these results are doubtful; see the notes after them."], "series": ["Ge–H, with H or SiH₃ on the centre, in which what changes is the number of SiH₃ groups on the centre", "Ge(SiH₃)–H, with H or OH on the centre, in which what changes is the number of OH groups on the centre", "Ge(SiH₃)–H, with H or F on the centre, in which what changes is the number of F groups on the centre", "GeH₂(SiH₃)–H with each etchant"], "structures_ang": {"the separate cluster": ["Si -0.064 -1.006 -0.659", "Ge 0.063 0.990 0.649", "H -1.444 -1.201 -1.174", "H 0.865 -0.924 -1.816", "H 0.305 -2.189 0.162", "H -0.323 2.220 -0.197", "H 1.495 1.201 1.182", "H -0.896 0.911 1.854"], "the reactants' complex": ["Si -2.291 -2.969 0.736", "Ge -3.265 -0.804 0.466", "H -4.759 -0.927 0.098", "O 0.402 2.384 2.338", "C 0.889 -0.325 0.067", "N 1.158 -0.397 -1.406", "C 0.847 0.928 -2.035", "C 2.601 -0.731 -1.634", "C 0.295 -1.456 -2.022", "O 2.717 2.725 1.184", "O -1.305 2.783 0.394", "O -0.330 0.055 3.266", "H -2.297 -3.700 -0.558", "H -0.891 -2.863 1.215", "H -3.074 -3.755 1.726", "H -3.162 0.009 1.773", "H -2.559 -0.011 -0.651", "H -0.053 0.969 2.914", "H 1.531 0.449 0.500", "H -0.165 -0.068 0.215", "H 1.109 -1.303 0.509", "H 1.480 1.692 -1.569", "H -0.211 1.154 -1.861", "H 1.054 0.861 -3.110", "H 3.216 0.052 -1.175", "H 2.782 -0.777 -2.714", "H 2.811 -1.702 -1.169", "H -0.754 -1.186 -1.856", "H 0.512 -1.502 -3.096", "H 0.524 -2.415 -1.543", "H 2.519 2.756 0.237", "H 1.812 2.602 1.635", "H -1.568 1.898 0.104", "H -0.650 2.623 1.155", "H 0.262 3.065 3.012", "H -1.189 -0.116 2.853"], "held point 1": ["Si 2.047 0.094 2.258", "Ge 2.353 -0.887 0.095", "H 2.060 2.589 -0.275", "O 2.057 -2.686 0.408", "C -1.862 -0.957 0.568", "N -2.222 0.162 -0.362", "C -1.888 -0.234 -1.769", "C -3.690 0.446 -0.257", "C -1.446 1.390 0.008", "O 0.088 -3.436 2.161", "O 1.089 2.163 -2.535", "O 4.530 2.304 -0.451", "H 0.702 0.707 2.373", "H 2.175 -0.986 3.271", "H 3.089 1.117 2.512", "H 3.794 -0.783 -0.450", "H 1.348 -0.472 -0.993", "H 2.054 -3.199 -0.416", "H -0.792 -1.165 0.467", "H -2.094 -0.646 1.594", "H -2.448 -1.842 0.294", "H -2.465 -1.131 -2.025", "H -0.813 -0.443 -1.824", "H -2.150 0.595 -2.436", "H -4.240 -0.462 -0.531", "H -3.915 0.733 0.777", "H -3.936 1.265 -0.943", "H -1.700 1.664 1.039", "H -1.720 2.196 -0.682", "H -0.377 1.168 -0.075", "H 0.767 -3.169 1.495", "H -0.743 -3.463 1.666", "H 0.678 1.289 -2.452", "H 1.485 2.327 -1.619", "H 4.659 1.345 -0.509", "H 3.526 2.407 -0.381"], "intermediate 1": ["Si -2.414 2.842 0.020", "Ge -0.629 2.766 1.616", "H 2.018 0.472 1.708", "O 0.903 2.344 0.723", "C -1.380 -1.184 1.242", "N -0.756 -1.893 0.078", "C -1.782 -2.755 -0.592", "C 0.375 -2.747 0.565", "C -0.233 -0.883 -0.898", "O 0.767 2.193 -1.949", "O 3.485 -0.583 0.039", "O 2.752 0.292 -2.512", "H -2.555 1.538 -0.673", "H -2.150 3.901 -0.988", "H -3.687 3.158 0.720", "H -0.388 4.143 2.277", "H -0.831 1.702 2.713", "H 1.385 1.529 1.148", "H -2.205 -0.565 0.870", "H -0.616 -0.555 1.713", "H -1.752 -1.935 1.949", "H -2.598 -2.114 -0.945", "H -2.155 -3.484 0.137", "H -1.307 -3.268 -1.437", "H 1.108 -2.100 1.060", "H -0.024 -3.486 1.270", "H 0.829 -3.248 -0.299", "H 0.512 -0.264 -0.387", "H -1.069 -0.265 -1.242", "H 0.224 -1.416 -1.740", "H 1.004 3.073 -2.277", "H 0.826 2.264 -0.955", "H 4.380 -0.293 0.273", "H 2.885 -0.141 0.732", "H 2.059 0.970 -2.345", "H 3.020 -0.009 -1.613"], "saddle 1": ["Si 1.127 -0.740 -3.532", "Ge -0.945 -1.028 -2.360", "H 0.364 1.874 -1.052", "O -1.395 0.535 -1.561", "C 1.806 -1.113 0.568", "N 1.180 -0.825 1.899", "C -0.312 -0.797 1.750", "C 1.566 -1.892 2.878", "C 1.658 0.507 2.394", "O -1.046 2.946 0.871", "O -3.060 0.943 0.482", "O -2.877 2.205 -3.093", "H 2.266 -0.589 -2.592", "H 1.053 0.465 -4.398", "H 1.380 -1.928 -4.392", "H -0.876 -2.127 -1.276", "H -2.106 -1.352 -3.328", "H -2.320 1.592 -2.542", "H 2.894 -1.139 0.693", "H 1.436 -2.080 0.210", "H 1.519 -0.315 -0.127", "H -0.756 -0.571 2.727", "H -0.644 -1.779 1.395", "H -0.573 -0.023 1.022", "H 1.212 -2.857 2.498", "H 1.097 -1.666 3.843", "H 2.658 -1.897 2.975", "H 1.368 1.272 1.664", "H 1.188 0.708 3.364", "H 2.749 0.469 2.497", "H -0.464 2.587 0.153", "H -1.815 2.337 0.851", "H -3.875 1.303 0.104", "H -2.490 0.713 -0.306", "H -0.498 1.188 -1.307", "H -2.470 3.075 -2.971"], "the products' complex": ["Si 1.585 1.185 2.592", "Ge 1.783 -1.009 1.631", "H 0.176 3.636 -0.127", "O 2.252 -0.890 -0.080", "C -2.214 -1.577 -0.477", "N -2.256 -0.080 -0.399", "C -1.033 0.490 -1.052", "C -2.299 0.342 1.039", "C -3.479 0.424 -1.103", "O 1.048 -2.427 -1.809", "O 4.697 -1.628 -0.643", "O 2.441 1.528 -1.048", "H 0.597 2.011 1.850", "H 1.145 1.105 4.013", "H 2.895 1.891 2.558", "H 2.855 -1.827 2.407", "H 0.440 -1.780 1.754", "H 0.217 4.076 -0.747", "H -1.315 -1.925 0.045", "H -3.115 -1.975 0.003", "H -2.180 -1.869 -1.533", "H -0.147 0.105 -0.537", "H -1.075 1.582 -0.976", "H -1.024 0.178 -2.103", "H -2.309 1.437 1.080", "H -1.409 -0.052 1.541", "H -3.207 -0.068 1.495", "H -3.431 0.110 -2.153", "H -4.363 -0.003 -0.616", "H -3.495 1.519 -1.033", "H 1.751 -2.991 -2.160", "H 1.510 -1.839 -1.122", "H 3.761 -1.329 -0.397", "H 5.273 -0.912 -0.337", "H 2.332 0.596 -0.663", "H 1.593 1.967 -0.891"], "saddle 2": ["Si 1.481 -0.759 2.809", "Ge 2.279 -1.126 0.598", "H 2.382 0.404 0.028", "O 2.058 -3.363 1.328", "C -1.949 -0.964 0.441", "N -2.078 0.357 -0.257", "C -1.921 0.156 -1.734", "C -3.427 0.944 0.029", "C -1.012 1.289 0.235", "O 1.644 1.178 -2.424", "O 1.156 -1.385 -3.439", "O 1.972 2.889 1.040", "H 1.372 0.689 3.157", "H 0.131 -1.352 2.992", "H 2.400 -1.379 3.801", "H 3.763 -1.498 0.398", "H 1.303 -1.664 -0.465", "H 2.688 -3.519 2.048", "H -2.731 -1.633 0.065", "H -0.955 -1.373 0.225", "H -2.068 -0.801 1.518", "H -2.713 -0.519 -2.080", "H -0.934 -0.283 -1.922", "H -2.004 1.130 -2.229", "H -4.194 0.248 -0.332", "H -3.521 1.089 1.112", "H -3.506 1.905 -0.493", "H -1.122 1.406 1.319", "H -1.134 2.255 -0.269", "H -0.035 0.859 -0.006", "H 2.433 1.578 -2.821", "H 1.924 0.941 -1.515", "H 1.201 -1.927 -2.637", "H 1.331 -0.473 -3.114", "H 1.675 2.699 1.943", "H 2.112 2.003 0.651"], "intermediate 2": ["Si 1.168 -2.877 -0.584", "Ge 2.642 -1.012 -0.320", "H 2.731 -1.295 1.337", "O 2.533 -0.515 -2.431", "C -1.330 0.424 0.411", "N -1.567 1.053 -0.929", "C -1.254 0.063 -2.010", "C -3.001 1.473 -1.036", "C -0.680 2.252 -1.083", "O -1.097 -1.798 3.031", "O 1.241 2.410 2.070", "O 1.208 -0.215 3.061", "H 1.809 -4.094 -0.009", "H -0.087 -2.649 0.187", "H 0.776 -3.195 -1.985", "H 2.120 0.432 -0.156", "H 4.163 -1.227 -0.518", "H 2.756 -1.298 -2.957", "H -1.975 -0.457 0.500", "H -0.277 0.134 0.479", "H -1.572 1.158 1.188", "H -1.889 -0.819 -1.869", "H -0.195 -0.208 -1.938", "H -1.459 0.532 -2.980", "H -3.214 2.193 -0.237", "H -3.158 1.933 -2.019", "H -3.633 0.583 -0.926", "H -0.918 2.966 -0.286", "H -0.868 2.699 -2.067", "H 0.363 1.924 -1.004", "H -1.122 -2.161 2.133", "H -0.289 -1.237 3.042", "H 1.372 2.265 1.121", "H 1.219 1.502 2.446", "H 1.653 -0.286 3.920", "H 1.827 -0.651 2.419"], "saddle 3": ["Si 1.251 -2.873 -0.422", "Ge 2.574 -0.904 -0.633", "H 2.594 -1.390 1.489", "O 2.497 -0.431 -2.477", "C -1.392 0.405 0.341", "N -1.589 1.074 -0.986", "C -1.311 0.096 -2.088", "C -3.004 1.557 -1.094", "C -0.652 2.238 -1.105", "O -1.081 -1.599 3.142", "O 1.171 2.234 2.186", "O 1.291 -0.334 2.996", "H 2.074 -3.968 0.156", "H 0.090 -2.627 0.470", "H 0.721 -3.345 -1.735", "H 2.016 0.426 -0.113", "H 4.094 -1.081 -0.434", "H 2.807 -1.160 -3.036", "H -2.079 -0.447 0.406", "H -0.354 0.064 0.409", "H -1.604 1.131 1.133", "H -1.986 -0.760 -1.973", "H -0.267 -0.226 -2.012", "H -1.484 0.596 -3.048", "H -3.192 2.266 -0.280", "H -3.131 2.048 -2.067", "H -3.674 0.693 -1.012", "H -0.873 2.945 -0.296", "H -0.806 2.711 -2.082", "H 0.375 1.866 -1.016", "H -1.097 -2.182 2.369", "H -0.195 -1.141 3.088", "H 1.210 2.169 1.220", "H 1.225 1.286 2.496", "H 1.776 -0.427 3.830", "H 2.005 -0.910 2.179"]}, "notes_on_the_results": {"doubts": ["The highest point of the climb is held point 1, and no saddle, so the barrier is only a rough one."]}, "run_times": ["search by a learned potential (OrbMol-v2) plus a model of solvation (36 atoms): 956 s on 32 vCPUs (AMD EPYC).", "convergence of saddles, with the descents to their ends, by B3LYP-D4 in C-PCM water, in PySCF, 6 runs (36 atoms): 627 to 2,618 s each on 16 vCPUs (AMD EPYC).", "relaxation of the lowest candidates by B3LYP-D4 in C-PCM water, in PySCF, 6 runs (36 atoms): 46 to 1,012 s each on 16 vCPUs (AMD EPYC).", "vibrations by B3LYP-D4 in C-PCM water, in PySCF, 8 runs (36 atoms): 821 to 1,579 s each on 32 vCPUs (AMD EPYC, Intel Xeon).", "def2-TZVPD single points in PySCF, in four functionals in SMD water, and in ωB97M-V also in C-PCM and a vacuum, 9 runs (36 atoms): 845 to 1,285 s each on 8 vCPUs (AMD EPYC, Intel Xeon).", "search by a learned potential (OrbMol-v2) plus a model of solvation, 4 runs (2 to 9 atoms): 10 to 30 s each on 4 vCPUs (AMD EPYC).", "relaxation of the lowest candidates by B3LYP-D4 in C-PCM water, in PySCF, 4 runs (2 to 9 atoms): 12 to 50 s each on 4 vCPUs (AMD EPYC).", "vibrations by B3LYP-D4 in C-PCM water, in PySCF, 4 runs (2 to 9 atoms): 4 to 107 s each on 4 vCPUs (AMD EPYC).", "search by a learned potential (OrbMol-v2) plus a model of solvation (28 atoms): 2,044 s on 16 vCPUs (AMD EPYC).", "relaxation of the lowest candidates by B3LYP-D4 in C-PCM water, in PySCF (28 atoms): 419 s on 8 vCPUs (AMD EPYC).", "vibrations by B3LYP-D4 in C-PCM water, in PySCF (28 atoms): 659 s on 16 vCPUs (AMD EPYC).", "def2-TZVPD single points in PySCF, in four functionals in SMD water, and in ωB97M-V also in C-PCM and a vacuum, 5 runs (2 to 28 atoms): 5 to 758 s each on 4 vCPUs (AMD EPYC, Intel Xeon)."]}